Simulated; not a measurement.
{"formula": "Ba6PdAg", "space_group": "R-3", "property": "magnetic ground state among collinear orders", "method": {"name": "r²SCAN", "program": "dft", "known_error": "On metals with no moment on V to Ni or in an f shell in our tests, it told rightly whether a magnet has a net moment or is an antiferromagnet in 4 of 7, gave moments to 7 of 18 that have no magnetic order, and made weak magnets' moments several times too large. Its competing phases and elements may have used any of our builds. Put on one zero, their energies agreed within 0.13 meV per atom in nine of ten, but about one magnetic run in fifty ended in another state."}, "notes": ["The moments are spins alone, and a site's is that within a sphere whose radius is about 0.4 of its atom's shortest bond.", "r²SCAN can give a metal moments that are too large, or that the real one lacks, and can choose the wrong order."], "caution": "Some of these results are doubtful; see the notes after them.", "values": {"magnetic_order": "ferromagnetic", "kind_of_order_is_decided_in_this_method": false, "net_moment_μB_per_formula_unit": 0.33, "magnetisation_T": 0.009, "site_moments_μB": {"Ag": -0.04}, "spin_polarisation_at_fermi_level_percent": -13, "list_of_orders": [{"order": "parallel spins", "energy_meV_per_magnetic_atom": 0}, {"order": "no moments", "energy_meV_per_magnetic_atom": 53}]}, "structure": {"cell": {"a": 8.038, "c": 23.064}, "sites": [["Ba", "18f", -0.0008, 0.3209, 0.9192], ["Pd", "3a", 0, 0, 0], ["Ag", "3b", 0, 0, 0.5]], "relaxed_in": "r²SCAN", "starting_structure": "a calculated one from the Alexandria database"}, "ground_state": {"method": "r²SCAN", "program": "dft", "energy_above_hull_meV_per_atom": null}, "notes_on_the_results": {"notes": ["By their coarse meshes of k-points, the list's energies can be several meV off.", "The polarisation is averaged over about 0.1 eV, and is negative since it favours the minority spin.", "The magnetic order is undecided, since no order with opposed spins was tried. The values are for parallel spins.", "This is the lowest state found from two collinear starts. The list's distances and energies, per Ag, are from rougher runs with fewer k-points, on the structure relaxed from parallel spins. With the two compared states relaxed and with the full k-points, the best other state lies 53 meV per Ag higher. Most of the moment lies outside the spheres of the atoms that count as magnetic, so these energies aren't couplings between those atoms' spins."]}}